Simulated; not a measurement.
{"formula": "La6Pt3C", "space_group": "P2_1/c", "property": "relaxed structure and formation energy", "method": {"name": "r²SCAN", "program": "our DFT code", "known_error": "On alloys and other crystals with few anions or none in our tests, it missed measured formation enthalpies by 0.05 eV per atom and volumes by 1.5% on average. Its competing phases and elements may have used any of our builds. Put on one zero, their energies agreed within 0.13 meV per atom in nine of ten, but about one magnetic run in fifty ended in another state."}, "notes": ["The values with spin–orbit coupling rest on a further run, with no atom moved. All the others leave it out. In our tests on six compounds, our DFT code and VASP differed by 0.01 eV per atom on average in the coupling's effect on the formation energy.", "The hull is built from a list of measured and predicted phases of these elements, in the same method. Most of those were relaxed by a learned potential and then loosely by DFT, which in a few left the potential's cell as it was.", "In our tests the cohesive energies of 22 transition metals missed by 0.4 eV per atom on average, and a compound carries its elements' errors in proportion.", "The states at the Fermi level are averaged over about 0.1 eV.", "A label such as La1 counts that element's sites, in the structure's order.", "The formation energy is relative to double hcp La, fcc Pt and graphite.", "Our list of phases has no other structure of this formula, so none was compared."], "structure": {"cell": {"a": 6.998, "b": 7.586, "c": 12.545, "beta": 122.6}, "sites": [["La", "4e", 0.1301, 0.0514, 0.2657], ["La", "4e", 0.2725, 0.6695, 0.0759], ["La", "4e", 0.4024, 0.1946, 0.0633], ["Pt", "2a", 0, 0, 0], ["Pt", "4e", 0.3063, 0.0984, 0.7624], ["C", "2d", 0.5, 0, 0.5]], "relaxed_in": "r²SCAN", "before_relaxation": {"source": "a calculated one from the Alexandria database", "space_group": "P2_1/c", "cell": {"a": 6.948, "b": 7.646, "c": 12.556, "beta": 122.6}, "sites": [["La", "4e", 0.1282, 0.0493, 0.2658], ["La", "4e", 0.2673, 0.6685, 0.0733], ["La", "4e", 0.4063, 0.1965, 0.0646], ["Pt", "2a", 0, 0, 0], ["Pt", "4e", 0.3076, 0.1015, 0.7599], ["C", "2d", 0.5, 0, 0.5]]}}, "values": {"formation_energy_eV_per_atom": -0.81, "energy_above_hull_meV_per_atom": 55, "cohesive_energy_eV_per_atom": 5.63, "band_gap_eV": 0.0, "states_at_fermi_level_per_eV_per_atom": 0.85, "unenhanced_sommerfeld_coefficient_mJ_per_K2_per_mol_of_atoms": 2.0, "density_g_per_cm3": 8.47, "volume_Å3_per_atom": 28.05, "magnetic_order": "none", "formation_energy_with_spin_orbit_eV_per_atom": -0.791, "band_gap_with_spin_orbit_eV": 0.0, "states_at_fermi_level_with_spin_orbit_per_eV_per_atom": 0.81, "dimensions_of_bonding": 3, "is_polar": false, "nearest_neighbours_Å": {"La–C": 2.59, "La–Pt": 2.89}, "neighbours": {"La1": "1 C at 2.70 Å, 3 Pt (1 at 2.94, 1 at 2.97 and 1 at 3.10 Å) and 4 La at 3.64 to 3.88 Å", "La2": "1 C at 2.59 Å, 3 Pt (1 at 2.98, 1 at 3.01 and 1 at 3.08 Å) and 5 La at 3.64 to 3.84 Å", "La3": "1 C at 2.65 Å, 4 Pt at 2.89 to 3.54 Å and 6 La at 3.68 to 3.93 Å", "Pt1": "6 La (2 at 2.89, 2 at 2.97 and 2 at 2.98 Å) [octahedron]", "Pt2": "7 La at 2.94 to 3.54 Å", "C": "6 La (2 at 2.59, 2 at 2.65 and 2 at 2.70 Å) [CLa₆ octahedron, angles 87 to 93°]"}, "lowest_mixture_of_other_formulas": [{"formula": "La7Pt3", "space_group": "P6_3mc", "share_of_atoms": 0.476, "formation_energy_eV_per_atom": -0.844, "structure_is_from": "the Materials Project"}, {"formula": "La4Pt3", "space_group": "R-3c", "share_of_atoms": 0.367, "formation_energy_eV_per_atom": -1.126, "structure_is_from": "Alexandria"}, {"formula": "La4C7", "space_group": "P2_1/c", "share_of_atoms": 0.157, "formation_energy_eV_per_atom": -0.325, "structure_is_by_analogy": true}], "energy_above_that_mixture_meV_per_atom": 55}, "notes_on_the_results": {"notes": ["DFT reaches this structure both by itself and after a learned potential has taken the relaxation's first steps. No distortion of lower symmetry was looked for, except any that an order of spins or orbitals brings, so the crystal may be unstable against one.", "No lower state came from starting with parallel or opposed spins."]}, "run_times": {"relaxation_and_ground_state": ["The learned potential PET-MAD, first guess at the structure, which DFT may not use (20 atoms): 19 s on 4 vCPUs (AMD EPYC).", "Our DFT code, r²SCAN single point, 24 runs (20 atoms): from 19 s (60 k-points, light settings) to 2.1 min (60 k-points, spin-polarised, light settings) on 16 vCPUs (Intel Xeon), summing to 23 min.", "Our DFT code, r²SCAN relaxation, 2 runs (20 atoms): 30 s (36 k-points, 4 steps) and 71 s (72 k-points, 7 steps) on 16 vCPUs (Intel Xeon).", "Our DFT code, r²SCAN single point with band energies (20 atoms, 90 k-points, bands at 159 k-points): 88 s on 16 vCPUs (Intel Xeon).", "Our DFT code, r²SCAN single point with density of states (20 atoms, 36 k-points, 288-point k-mesh for the density of states): 29 s on 16 vCPUs (Intel Xeon).", "Our DFT code, r²SCAN+SOC single point with density of states (20 atoms, 36 k-points, 288-point k-mesh for the density of states): 3.8 min on 16 vCPUs (Intel Xeon).", "Together these used 8.0 vCPU-hours."]}}